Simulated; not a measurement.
{"formula": "CaAl2O4", "space_group": "P2_1/c", "property": "point defect", "of": {"defect": "interstitial H"}, "method": {"name": "HSE06 supercell at one k-point, with the atoms held where r²SCAN left them after a search in PBEsol, and corrected for its size", "program": "VASP 6.6.1, with our DFT code for the band gap and the permittivities, and pydefect 0.10.1 for the correction", "known_error": "Hydrogen's levels were 0.09 eV from measured ones on average in eight semiconductors, though in wide gaps it came out deep where a shallow state is also seen."}, "notes": ["Charges from +1 to −1 were calculated, in a supercell of 112 atoms whose images lie 11.7 Å apart. There, at one mean-value k-point, away from Γ, VASP relaxed eleven defect structures with PBEsol, and then, with r²SCAN, the best at each charge that the defect held. A relaxation stops, often at its first step in the second functional, once it is predicted to gain under 4 meV more in the first or 8 meV in the second, and that gain is counted. One that runs out of steps may have up to 50 meV left. The size correction (after Kumagai and Oba) uses a static permittivity of 7.9 to 11.0 by axis.", "Only its likeliest places were calculated, so a lower one may have been missed. Only the nearest neighbours are listed, so longer bonds may be left out.", "The remaining notes are on the crystal's structure and ground state.", "The measured crystal that matches it was made under high pressure, and may be only metastable at normal pressure.", "A real form can lie above another if it is made at high pressure or temperature. DFT can also misrank two forms, as r²SCAN puts rutile above anatase, and hcp Co above bcc.", "The gap in r²SCAN is typically 20 to 30% too narrow, by our tests."], "caution": "Some of these results are doubtful; see the notes after them.", "structure": {"cell": {"a": 7.937, "b": 8.604, "c": 10.274, "beta": 94.99}, "sites": [["Ca", "4e", 0.0008, 0.2141, 0.128], ["Ca", "4e", 0.4653, 0.2413, 0.1461], ["Al", "4e", 0.1787, 0.5559, 0.1388], ["Al", "4e", 0.2255, 0.0591, 0.3682], ["Al", "4e", 0.2934, 0.6081, 0.6162], ["Al", "4e", 0.304, 0.0976, 0.8901], ["O", "4e", 0.0212, 0.5156, 0.8301], ["O", "4e", 0.151, 0.7424, 0.0726], ["O", "4e", 0.2147, 0.0654, 0.0393], ["O", "4e", 0.23, 0.2442, 0.2921], ["O", "4e", 0.2712, 0.0777, 0.5376], ["O", "4e", 0.2844, 0.5752, 0.2974], ["O", "4e", 0.3495, 0.5665, 0.7824], ["O", "4e", 0.4886, 0.6578, 0.5612]], "relaxed_in": "r²SCAN", "starting_structure": "a measured one from the Crystallography Open Database"}, "values": {"host_band_gap_eV": 6.26, "stable_charges": [1, -1], "transition_levels": [{"charges": "+1/-1", "above_valence_band_eV": 4.42, "below_conduction_band_eV": 1.84}]}, "ground_state": {"method": "r²SCAN", "program": "our DFT code", "energy_above_hull_meV_per_atom": 10, "magnetic_order": "none"}, "notes_on_the_results": {"notes": ["VASP then ran HSE06 on three of the defect's structures and on the perfect cell, with the atoms held. Those are the states that were stable in r²SCAN or might become so, and the hybrid hasn't tested any other charge. The valence-band top is the perfect cell's highest level, moved by r²SCAN's step from its k-point to the true top, and the gap of 6.3 eV is HSE06's by our DFT code.", "As the Fermi level rises through the gap, the defect's charge goes from +1 to −1. (+1/−1) lies 4.42 eV above the valence-band top and 1.84 eV below the conduction-band bottom. It takes more than one electron at once (negative U), and there the charge 0 lies 1.08 eV higher.", "Counting from the valence-band top, the study from r²SCAN's energies, in the same gap, has (+1/−1) at 4.34 eV.", "At a charge of +1, it has 1 O at 1.02 Å. At a charge of −1, it has 2 Al at 1.84 to 1.96 Å and 1 Ca at 2.26 Å.", "HSE06 often makes so wide a gap too narrow, by a few tenths of an eV or, in the widest, by over 2 eV, so levels may lie further from one edge or both than is given, and one just inside the true gap may be missed.", "The remaining notes are on the crystal's structure and ground state.", "The crystal lies 10 meV per atom above another structure of this formula, one from the Materials Project in space group P2_1/m."]}, "run_times": {"this_property": ["Our DFT code, r²SCAN single point (56 atoms, 18 k-points): 10 s on 16 vCPUs (AMD EPYC).", "Our DFT code, HSE06 single point with band energies (56 atoms, 8 k-points, bands at 2 k-points): 3.9 min on 16 vCPUs (AMD EPYC).", "Our DFT code, r²SCAN single point with band energies (56 atoms, 36 k-points, bands at 4 k-points): 15 s on 16 vCPUs (AMD EPYC).", "Our DFT code, r²SCAN DFPT Γ-point phonons, permittivity and Born charges with their ground state (56 atoms, 18 k-points, further k-points of its own for the field's response): 2.3 min on 16 vCPUs (AMD EPYC).", "pydefect, finite-size charge corrections, 13 runs: 2 to 3 s each on 4 vCPUs (AMD EPYC), summing to 31 s.", "Its runs, timed or not, include those on the perfect crystal, and the semilocal search for the defect's structures."]}}